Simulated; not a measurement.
{"formula": "SrHAsO4", "space_group": "P2/c", "property": "refractive index and optical absorption", "method": {"name": "r²SCAN by independent particles, moved to HSE06's gap, without excitons, local fields, phonons or spin–orbit coupling", "program": "dft", "known_error": "In our tests on 54 crystals with direct gaps over 1.2 eV, it missed the refractive index measured below the gap by 3% on average, while Abbe numbers were about a quarter too high, and absorption near the edge was often only half the measured."}, "notes": ["The remaining notes are on the crystal's structure and ground state.", "The gap in r²SCAN is typically 20 to 30% too narrow, by our tests."], "values": {"refractive_index_at_long_wavelengths": 1.71, "electronic_permittivity": 2.92, "refractive_index_at_589_nm": 1.73, "refractive_index_at_589_nm_by_polarisation": {"at 37° from c": 1.68, "along b": 1.72, "at 39° from a": 1.77}, "birefringence_at_long_wavelengths": 0.086, "birefringence_at_589_nm": 0.089, "abbe_number": 59, "onset_of_direct_absorption_at_1_per_μm_eV": 5.79, "onset_above_band_gap_eV": 0.16, "onset_of_direct_absorption_at_10_per_μm_eV": 6.9, "direct_absorption_at_589_nm_per_μm": 0, "efficiency_of_an_ideal_solar_cell_0.5_μm_thick_by_direct_absorption_percent": 0.0}, "measured": ["Measured on SrHAsO4 (phase not stated): refractive index 1.65 (at 589 nm, least principal value).", "Measured on SrHAsO4 (phase not stated): refractive index 1.635 (at 589 nm, least principal value).", "Measured on SrHAsO4 (phase not stated): refractive index 1.67 (at 589 nm, greatest principal value)."], "structure": {"cell": {"a": 4.842, "b": 6.097, "c": 5.928, "beta": 91.49}, "sites": [["Sr", "2e", 0, 0.2419, 0.25], ["H", "2b", 0.5, 0.5, 0], ["As", "2f", 0.5, 0.7842, 0.25], ["O", "4g", 0.2618, 0.0837, 0.5952], ["O", "4g", 0.3144, 0.3948, 0.9172]], "relaxed_in": "r²SCAN", "starting_structure": "a calculated one, made by putting other elements into a structure from the Materials Project or the Crystallography Open Database and relaxing it with the learned potential PET-OMat"}, "ground_state": {"method": "r²SCAN", "program": "dft", "energy_above_hull_meV_per_atom": 19, "magnetic_order": "none"}, "notes_on_the_results": {"notes": ["Every transition is moved up by 1.20 eV, which makes the least direct gap 5.64 eV, as in HSE06. That is also its band gap.", "The transition across r²SCAN's least direct gap, at Γ, is weak: its Kane energy 2|p|²/m is 0.94 eV, as a mean over polarisations. The first transition at that point whose mean Kane energy is 1 eV or more lies 1.04 eV higher.", "Some polarisation reaches 1 per μm at 5.66 eV, and at 6.57 eV all of them do, a spread of 0.91 eV. The first polarisation lies at 40° from c and the last at 41° from a, 89° apart.", "Up to 13 eV, the mean ε₂, smoothed by 0.1 eV, has peaks of 1.3 at 7.6 eV, 2.1 at 8.8 eV and 4.2 at 10.9 eV.", "The onsets share the error of HSE06's gap. In our tests on crystals other than halides to which it gave 4 to 6 eV, HSE06 missed 14 measured band gaps by 0.4 eV on average, nearly always too narrow, and 28 edges of absorption by as much, either way."]}, "run_times": {"this_property": ["HSE06 single point with band energies (14 atoms, 36 k-points, bands at 6 k-points): 19 s on 16 vCPUs (Intel Xeon).", "r²SCAN single point with independent-particle optics (14 atoms, 96 k-points, 48-point k-mesh for the optics, 100 bands, k·p interpolation between the k-points): 71 s on 4 vCPUs (Intel Xeon).", "r²SCAN single point with independent-particle optics (14 atoms, 96 k-points, 1 k-point for the optics, 34 empty bands): 24 s on 4 vCPUs (Intel Xeon).", "Together these used 11 vCPU-minutes."]}}